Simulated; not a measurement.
{"material": "amorphous Hf₀.₉Si₀.₁O₂ on Si", "family": "amorphous insulators on silicon, germanium and other cubic channels", "design": {"channel": "Si", "host": "Hf", "guest": "Si", "share": 0.1, "nitrogen": 0}, "what": "one periodic stack of amorphous Hf₀.₉Si₀.₁O₂ and Si(001), with two interfaces", "formula": "Hf34O92Si92", "method": "A stack is periodic, with two abrupt interfaces on Si(001), and has no native oxide, interlayer, hydrogen or fixed charge. The insulator has just enough extra anions to take the electrons of the faces' cut bonds. The insulator was melted and quenched between the faces by the learned potential PET-MAD, with every mass set to 25 u, under restraints that keep the channel whole, its back bonds free of anions, the anions apart and the film unpolarised. Then r²SCAN relaxed it for up to about eight steps at one k-point, with the channel's inner planes held, and lined up the two sides by the potentials at their atoms. The insulator's edges are medians over 6 cells of the glass alone, which PET-MAD quenched and r²SCAN relaxed. They are from PBE0 with 1/ε∞ of exact exchange, in one snapshot of PET-MAD's zero-point and 300 K vibrations. The channel's edges are HSE06's at r²SCAN's lattice, with the valence edge raised as spin–orbit coupling raises r²SCAN's. The code is our DFT code, but for the channel's lattice and spin–orbit shift and the glass's ε∞, which are VASP's.", "check_against_measurements": {"summary": "This method failed its check, against internal photoemission from one group on 12 channels and photoemission from seven groups on silicon. Between channels, a change in the insulator's conduction edge over the channel's valence edge was 0.68 eV off (root mean square), where 0.5 was allowed and predicting no change gives 0.70. A change of insulator was 0.69 eV off for electrons, against 0.64, and 0.87 for holes, against 0.92. Without silica, both were about twice as far off as predicting no change. Against internal photoemission, the conduction edges of insulators other than silica lay 0.5 eV too low on silicon, on average, and 0.5 eV too high on germanium. Barriers for holes were 0.7 eV too high on average, and Al₂O₃'s and HfO₂'s on silicon 0.9 to 2.3 eV too high. Nine of the alloy channels weren't compared, SiGe among them. The channel's gap, which the barrier for electrons subtracts, is unchecked, as are the density, the permittivity and the bonds.", "properties": {}}, "caveats": ["The potential feels no long-range field, and it sets where the ions near the interface end up, and so the interface's dipole. Melting eight pairs again in r²SCAN moved their mean barriers by up to 0.7 eV, and the standard errors leave that out.", "A stack has a gap if r²SCAN gives it over 0.3 eV at its one k-point. The others are averaged in, and the mean is unsound if they are the majority.", "By our own rule, a cell is partly crystallised if its cations' strongest Bragg peak is over half a perfect crystal's. Glassy ones have 0.15 to 0.4 of it, and some lie between.", "The hybrid's gaps of these glasses can miss those of real films by about 2 eV either way. Silica's is 9.9 eV against a measured 8.9 (Afanas'ev and Stesmans, 2000)."], "against_photoemission": "In this design's mean, the insulator's conduction edge over the channel's valence edge is within 0.1 eV of one group's measured value, and the barrier for holes is 0.54 eV above one group's measured value.", "this_stack": {"electron_barrier_ev": 1.598, "hole_barrier_ev": 3.766, "r2scan_gap_at_one_k_point_ev": 1.265}, "mean_of_all_stacks": {"electron_barrier_ev": 1.473, "hole_barrier_ev": 3.889, "percent_with_a_gap": 100.0}, "partly_crystallised": false, "strongest_bragg_peak_of_the_cations": 0.232, "mean_atom_of_the_channel_faces": {"bonds_to_insulator_anions": 2.0, "bonds_to_insulator_cations": 0.0, "bonds_along_the_face": 0.0, "share_with_under_four_bonds": 0.0}, "largest_force_left_ev_angstrom": 0.262, "quench_ps": 13.8, "structure_from_learned_potential": {"lattice_angstrom": [[10.88, 0.0, 0.0], [0.0, 10.88, 0.0], [0.0, 0.0, 31.574]], "sites_fractional": [["Si", 0.9741, 0.9849, 0.4295], ["Si", 0.2687, 0.2719, 0.4339], ["Si", 0.0163, 0.5175, 0.4349], ["Si", 0.2332, 0.7152, 0.4337], ["Si", 0.5198, 0.0082, 0.4273], ["Si", 0.7205, 0.2182, 0.4301], ["Si", 0.4692, 0.484, 0.4295], ["Si", 0.7655, 0.7847, 0.4331], ["Si", 0.1215, 0.3743, 0.3904], ["Si", 0.372, 0.1248, 0.3903], ["Si", 0.1252, 0.8696, 0.3926], ["Si", 0.3648, 0.6181, 0.3843], ["Si", 0.619, 0.3729, 0.3904], ["Si", 0.8675, 0.1219, 0.3858], ["Si", 0.6289, 0.8754, 0.3837], ["Si", 0.8719, 0.6278, 0.3931], ["Si", 0.999, 0.2493, 0.3459], ["Si", 0.2467, 0.9981, 0.3472], ["Si", 0.9985, 0.7491, 0.3469], ["Si", 0.2422, 0.4935, 0.3432], ["Si", 0.4974, 0.2485, 0.3454], ["Si", 0.7501, 0.9993, 0.3416], ["Si", 0.4974, 0.7461, 0.3445], ["Si", 0.7479, 0.5006, 0.3478], ["Si", 0.125, 0.125, 0.3015], ["Si", 0.375, 0.375, 0.3015], ["Si", 0.125, 0.625, 0.3015], ["Si", 0.375, 0.875, 0.3015], ["Si", 0.625, 0.125, 0.3015], ["Si", 0.875, 0.375, 0.3015], ["Si", 0.625, 0.625, 0.3015], ["Si", 0.875, 0.875, 0.3015], ["Si", 0.0, 0.0, 0.2584], ["Si", 0.25, 0.25, 0.2584], ["Si", 0.0, 0.5, 0.2584], ["Si", 0.25, 0.75, 0.2584], ["Si", 0.5, 0.0, 0.2584], ["Si", 0.75, 0.25, 0.2584], ["Si", 0.5, 0.5, 0.2584], ["Si", 0.75, 0.75, 0.2584], ["Si", 0.125, 0.375, 0.2154], ["Si", 0.375, 0.125, 0.2154], ["Si", 0.125, 0.875, 0.2154], ["Si", 0.375, 0.625, 0.2154], ["Si", 0.625, 0.375, 0.2154], ["Si", 0.875, 0.125, 0.2154], ["Si", 0.625, 0.875, 0.2154], ["Si", 0.875, 0.625, 0.2154], ["Si", 0.0, 0.25, 0.1723], ["Si", 0.25, 0.0, 0.1723], ["Si", 0.0, 0.75, 0.1723], ["Si", 0.25, 0.5, 0.1723], ["Si", 0.5, 0.25, 0.1723], ["Si", 0.75, 0.0, 0.1723], ["Si", 0.5, 0.75, 0.1723], ["Si", 0.75, 0.5, 0.1723], ["Si", 0.125, 0.125, 0.1292], ["Si", 0.375, 0.375, 0.1292], ["Si", 0.125, 0.625, 0.1292], ["Si", 0.375, 0.875, 0.1292], ["Si", 0.625, 0.125, 0.1292], ["Si", 0.875, 0.375, 0.1292], ["Si", 0.625, 0.625, 0.1292], ["Si", 0.875, 0.875, 0.1292], ["Si", 0.0011, 0.0027, 0.0858], ["Si", 0.2539, 0.2428, 0.0836], ["Si", 0.0065, 0.4978, 0.0863], ["Si", 0.2483, 0.7527, 0.0853], ["Si", 0.5023, 0.0018, 0.0838], ["Si", 0.7478, 0.2496, 0.0857], ["Si", 0.5026, 0.5038, 0.0872], ["Si", 0.7484, 0.7507, 0.0835], ["Si", 0.1259, 0.3684, 0.0418], ["Si", 0.3861, 0.1255, 0.0365], ["Si", 0.1319, 0.8868, 0.0415], ["Si", 0.3819, 0.6306, 0.0443], ["Si", 0.6305, 0.386, 0.0438], ["Si", 0.8729, 0.1237, 0.0427], ["Si", 0.6223, 0.879, 0.0377], ["Si", 0.8927, 0.6319, 0.0437], ["Si", 0.9737, 0.2672, 0.9991], ["Si", 0.2715, 0.9842, 0.9928], ["Si", 0.9909, 0.7816, 0.9986], ["Si", 0.2747, 0.4834, 0.0055], ["Si", 0.4894, 0.2905, 0.998], ["Si", 0.7751, 0.9818, 0.9964], ["Si", 0.4741, 0.7727, 0.9947], ["Si", 0.7858, 0.4887, 0.0041], ["O", 0.7828, 0.2584, 0.4744], ["Hf", 0.2188, 0.685, 0.921], ["Hf", 0.19, 0.3841, 0.767], ["O", 0.2527, 0.9753, 0.6574], ["O", 0.9562, 0.1723, 0.863], ["O", 0.732, 0.4582, 0.5391], ["O", 0.3918, 0.999, 0.5858], ["O", 0.1864, 0.8323, 0.8819], ["O", 0.1209, 0.6209, 0.4458], ["O", 0.2146, 0.0505, 0.9515], ["O", 0.0288, 0.9667, 0.6229], ["O", 0.1847, 0.3068, 0.8922], ["O", 0.5337, 0.7192, 0.9506], ["O", 0.9406, 0.7593, 0.6564], ["O", 0.0099, 0.8437, 0.8242], ["O", 0.8154, 0.2917, 0.7086], ["O", 0.3754, 0.3844, 0.9874], ["O", 0.6965, 0.7684, 0.4792], ["Hf", 0.6624, 0.6394, 0.9154], ["O", 0.5849, 0.2337, 0.5687], ["Hf", 0.6128, 0.7335, 0.6032], ["O", 0.706, 0.5572, 0.7328], ["O", 0.0139, 0.2249, 0.5318], ["O", 0.5563, 0.372, 0.7233], ["Hf", 0.5968, 0.5148, 0.676], ["O", 0.5197, 0.5765, 0.4655], ["Hf", 0.9553, 0.1541, 0.5961], ["Hf", 0.3093, 0.657, 0.6351], ["Hf", 0.8078, 0.0899, 0.8936], ["O", 0.8058, 0.7833, 0.7726], ["O", 0.0219, 0.0653, 0.4692], ["O", 0.6471, 0.9246, 0.623], ["O", 0.5664, 0.878, 0.797], ["Hf", 0.1022, 0.8441, 0.6684], ["Hf", 0.176, 0.3335, 0.6409], ["O", 0.3824, 0.081, 0.7136], ["O", 0.8749, 0.3763, 0.9893], ["Hf", 0.7825, 0.1031, 0.7075], ["O", 0.0181, 0.7275, 0.7394], ["O", 0.2861, 0.2913, 0.6876], ["O", 0.9937, 0.3315, 0.6506], ["Hf", 0.9819, 0.8055, 0.8893], ["O", 0.0524, 0.7596, 0.9512], ["O", 0.5228, 0.7424, 0.5487], ["O", 0.298, 0.2343, 0.7733], ["Hf", 0.7037, 0.8092, 0.8265], ["O", 0.8369, 0.2855, 0.5798], ["O", 0.0888, 0.5565, 0.804], ["Hf", 0.1626, 0.4658, 0.8608], ["O", 0.3151, 0.578, 0.8804], ["O", 0.1492, 0.1803, 0.6066], ["O", 0.0794, 0.9619, 0.7173], ["O", 0.7508, 0.5606, 0.9611], ["Hf", 0.8404, 0.9056, 0.6306], ["O", 0.1995, 0.7909, 0.6077], ["Hf", 0.3714, 0.6961, 0.7378], ["O", 0.4872, 0.1314, 0.8147], ["O", 0.8073, 0.7368, 0.8864], ["Hf", 0.952, 0.9093, 0.7645], ["O", 0.2078, 0.216, 0.4776], ["Hf", 0.4327, 0.9477, 0.6643], ["Si", 0.5833, 0.3187, 0.9046], ["Hf", 0.6924, 0.3991, 0.7658], ["O", 0.5611, 0.2732, 0.9534], ["O", 0.5869, 0.4192, 0.8131], ["O", 0.8626, 0.0742, 0.7639], ["Hf", 0.9654, 0.2094, 0.8006], ["O", 0.7853, 0.786, 0.5767], ["O", 0.0773, 0.6107, 0.8901], ["Hf", 0.4719, 0.2407, 0.6897], ["O", 0.1608, 0.033, 0.5347], ["O", 0.8717, 0.868, 0.9874], ["O", 0.7573, 0.9665, 0.852], ["O", 0.8273, 0.9165, 0.7], ["Hf", 0.4709, 0.5312, 0.84], ["O", 0.6383, 0.9813, 0.5328], ["Hf", 0.4938, 0.7466, 0.4891], ["O", 0.3104, 0.4188, 0.8202], ["Si", 0.1241, 0.6525, 0.7674], ["O", 0.516, 0.1083, 0.6468], ["O", 0.2346, 0.0808, 0.8583], ["O", 0.2365, 0.4917, 0.6199], ["O", 0.082, 0.0427, 0.791], ["O", 0.8354, 0.0991, 0.6443], ["O", 0.3062, 0.9834, 0.7801], ["Hf", 0.785, 0.8949, 0.5259], ["O", 0.6977, 0.2376, 0.8881], ["Hf", 0.4899, 0.0147, 0.7678], ["O", 0.3711, 0.3777, 0.4466], ["O", 0.2136, 0.5569, 0.7391], ["Hf", 0.8348, 0.6838, 0.7095], ["O", 0.4475, 0.6198, 0.7859], ["O", 0.4543, 0.3028, 0.8796], ["O", 0.4307, 0.593, 0.6865], ["Hf", 0.864, 0.3547, 0.5172], ["O", 0.7437, 0.0383, 0.9504], ["O", 0.4563, 0.8538, 0.7192], ["Si", 0.1057, 0.137, 0.5039], ["O", 0.5791, 0.5536, 0.6095], ["O", 0.6108, 0.1156, 0.7264], ["Hf", 0.6665, 0.3812, 0.5916], ["Hf", 0.348, 0.2215, 0.8379], ["O", 0.3533, 0.8575, 0.9768], ["O", 0.0038, 0.2081, 0.9534], ["Hf", 0.562, 0.0634, 0.5835], ["Hf", 0.2053, 0.0975, 0.7392], ["O", 0.2227, 0.7608, 0.7808], ["O", 0.9252, 0.5195, 0.7004], ["O", 0.0811, 0.2461, 0.7419], ["O", 0.6201, 0.1121, 0.4426], ["O", 0.8695, 0.8902, 0.4541], ["O", 0.8319, 0.3235, 0.7942], ["O", 0.9645, 0.4602, 0.4786], ["O", 0.4489, 0.7814, 0.6315], ["O", 0.4788, 0.9176, 0.4646], ["O", 0.6993, 0.6899, 0.6646], ["O", 0.876, 0.011, 0.5643], ["Hf", 0.1901, 0.9202, 0.8255], ["Hf", 0.1099, 0.1392, 0.908], ["O", 0.5907, 0.6777, 0.8551], ["O", 0.2235, 0.5644, 0.9667], ["O", 0.5337, 0.3551, 0.6445], ["O", 0.0912, 0.3354, 0.8175], ["O", 0.765, 0.4343, 0.6463], ["O", 0.237, 0.7298, 0.6865], ["Si", 0.879, 0.3952, 0.6772], ["Hf", 0.212, 0.9807, 0.5923], ["O", 0.9774, 0.9799, 0.9051], ["O", 0.3118, 0.7391, 0.476], ["O", 0.5949, 0.4718, 0.8989]]}, "structure_after_r2scan": {"lattice_angstrom": [[10.88, 0.0, 0.0], [0.0, 10.88, 0.0], [0.0, 0.0, 31.574]], "sites_fractional": [["Si", 0.976, 0.982, 0.4322], ["Si", 0.2682, 0.2695, 0.4355], ["Si", 0.016, 0.5157, 0.4353], ["Si", 0.2295, 0.7134, 0.4334], ["Si", 0.5201, 0.0075, 0.4279], ["Si", 0.7196, 0.2157, 0.4301], ["Si", 0.4669, 0.4803, 0.4299], ["Si", 0.7644, 0.7847, 0.4333], ["Si", 0.1217, 0.3722, 0.3915], ["Si", 0.3709, 0.1236, 0.3914], ["Si", 0.1238, 0.8684, 0.3931], ["Si", 0.3639, 0.6164, 0.385], ["Si", 0.6186, 0.3717, 0.3911], ["Si", 0.8702, 0.1204, 0.3877], ["Si", 0.6279, 0.8753, 0.3841], ["Si", 0.8709, 0.6265, 0.394], ["Si", 0.999, 0.2484, 0.3461], ["Si", 0.2463, 0.9976, 0.3474], ["Si", 0.9973, 0.7481, 0.347], ["Si", 0.2416, 0.4922, 0.3434], ["Si", 0.4966, 0.2474, 0.3458], ["Si", 0.7514, 0.9993, 0.3422], ["Si", 0.4966, 0.7449, 0.3447], ["Si", 0.7472, 0.4996, 0.3479], ["Si", 0.125, 0.125, 0.3015], ["Si", 0.375, 0.375, 0.3015], ["Si", 0.125, 0.625, 0.3015], ["Si", 0.375, 0.875, 0.3015], ["Si", 0.625, 0.125, 0.3015], ["Si", 0.875, 0.375, 0.3015], ["Si", 0.625, 0.625, 0.3015], ["Si", 0.875, 0.875, 0.3015], ["Si", 0.0, 0.0, 0.2584], ["Si", 0.25, 0.25, 0.2584], ["Si", 0.0, 0.5, 0.2584], ["Si", 0.25, 0.75, 0.2584], ["Si", 0.5, 0.0, 0.2584], ["Si", 0.75, 0.25, 0.2584], ["Si", 0.5, 0.5, 0.2584], ["Si", 0.75, 0.75, 0.2584], ["Si", 0.125, 0.375, 0.2154], ["Si", 0.375, 0.125, 0.2154], ["Si", 0.125, 0.875, 0.2154], ["Si", 0.375, 0.625, 0.2154], ["Si", 0.625, 0.375, 0.2154], ["Si", 0.875, 0.125, 0.2154], ["Si", 0.625, 0.875, 0.2154], ["Si", 0.875, 0.625, 0.2154], ["Si", 0.0, 0.25, 0.1723], ["Si", 0.25, 0.0, 0.1723], ["Si", 0.0, 0.75, 0.1723], ["Si", 0.25, 0.5, 0.1723], ["Si", 0.5, 0.25, 0.1723], ["Si", 0.75, 0.0, 0.1723], ["Si", 0.5, 0.75, 0.1723], ["Si", 0.75, 0.5, 0.1723], ["Si", 0.125, 0.125, 0.1292], ["Si", 0.375, 0.375, 0.1292], ["Si", 0.125, 0.625, 0.1292], ["Si", 0.375, 0.875, 0.1292], ["Si", 0.625, 0.125, 0.1292], ["Si", 0.875, 0.375, 0.1292], ["Si", 0.625, 0.625, 0.1292], ["Si", 0.875, 0.875, 0.1292], ["Si", 0.0027, 0.9994, 0.0848], ["Si", 0.2505, 0.2474, 0.0844], ["Si", 0.0032, 0.5007, 0.0862], ["Si", 0.2475, 0.7528, 0.085], ["Si", 0.4998, 0.0036, 0.0841], ["Si", 0.7484, 0.2488, 0.0856], ["Si", 0.5031, 0.5031, 0.087], ["Si", 0.748, 0.7519, 0.0841], ["Si", 0.1259, 0.3759, 0.0421], ["Si", 0.3784, 0.1289, 0.0379], ["Si", 0.1271, 0.878, 0.0382], ["Si", 0.3851, 0.6346, 0.0447], ["Si", 0.6268, 0.3808, 0.0429], ["Si", 0.8769, 0.1257, 0.0425], ["Si", 0.6239, 0.881, 0.0393], ["Si", 0.8841, 0.6296, 0.0427], ["Si", 0.9781, 0.2716, 0.9998], ["Si", 0.2714, 0.9844, 0.9945], ["Si", 0.9774, 0.7742, 0.9952], ["Si", 0.2747, 0.4929, 0.0064], ["Si", 0.4791, 0.2895, 0.9984], ["Si", 0.7726, 0.9864, 0.9979], ["Si", 0.4791, 0.7766, 0.996], ["Si", 0.7797, 0.4834, 0.0035], ["O", 0.7836, 0.2551, 0.4748], ["Hf", 0.1647, 0.6396, 0.9144], ["Hf", 0.2231, 0.3424, 0.754], ["O", 0.2453, 0.9544, 0.6679], ["O", 0.9351, 0.1627, 0.8603], ["O", 0.7328, 0.4545, 0.5392], ["O", 0.3966, 0.0109, 0.6044], ["O", 0.1313, 0.7922, 0.875], ["O", 0.1195, 0.6189, 0.4479], ["O", 0.2129, 0.0422, 0.9513], ["O", 0.0238, 0.9519, 0.6243], ["O", 0.1725, 0.2723, 0.8783], ["O", 0.5362, 0.7212, 0.9517], ["O", 0.9198, 0.7456, 0.657], ["O", 0.9731, 0.8555, 0.8207], ["O", 0.7954, 0.2747, 0.7041], ["O", 0.3708, 0.3898, 0.9876], ["O", 0.6936, 0.7667, 0.4799], ["Hf", 0.6478, 0.6268, 0.9147], ["O", 0.5697, 0.2259, 0.5722], ["Hf", 0.5978, 0.7161, 0.603], ["O", 0.7035, 0.5158, 0.7314], ["O", 0.0153, 0.2161, 0.5348], ["O", 0.5184, 0.3799, 0.7265], ["Hf", 0.5811, 0.4995, 0.6774], ["O", 0.5169, 0.5727, 0.4664], ["Hf", 0.9464, 0.1475, 0.5965], ["Hf", 0.2987, 0.6323, 0.6377], ["Hf", 0.7868, 0.0861, 0.8934], ["O", 0.7849, 0.7595, 0.77], ["O", 0.0306, 0.0489, 0.4744], ["O", 0.6318, 0.898, 0.6275], ["O", 0.5723, 0.8876, 0.7958], ["Hf", 0.0884, 0.8142, 0.6665], ["Hf", 0.1573, 0.3088, 0.653], ["O", 0.3909, 0.0648, 0.7121], ["O", 0.8734, 0.3743, 0.9889], ["Hf", 0.7456, 0.0921, 0.7027], ["O", 0.995, 0.7005, 0.7382], ["O", 0.3048, 0.3089, 0.6924], ["O", 0.97, 0.3047, 0.6457], ["Hf", 0.9423, 0.8221, 0.8861], ["O", 0.0147, 0.7391, 0.9449], ["O", 0.5149, 0.7349, 0.5484], ["O", 0.3029, 0.1822, 0.7733], ["Hf", 0.6884, 0.7865, 0.8254], ["O", 0.822, 0.2682, 0.5775], ["O", 0.0468, 0.5611, 0.8098], ["Hf", 0.1385, 0.4395, 0.8486], ["O", 0.2802, 0.5551, 0.8712], ["O", 0.1467, 0.1633, 0.6157], ["O", 0.059, 0.928, 0.7154], ["O", 0.738, 0.5503, 0.9601], ["Hf", 0.8306, 0.8928, 0.6298], ["O", 0.196, 0.7815, 0.611], ["Hf", 0.3505, 0.6819, 0.7397], ["O", 0.4626, 0.0944, 0.8304], ["O", 0.7905, 0.7121, 0.8832], ["Hf", 0.9214, 0.8979, 0.7585], ["O", 0.2093, 0.2109, 0.4799], ["Hf", 0.4459, 0.9257, 0.6677], ["Si", 0.5589, 0.3091, 0.9035], ["Hf", 0.6715, 0.3542, 0.7649], ["O", 0.5385, 0.2616, 0.9519], ["O", 0.5783, 0.4034, 0.8127], ["O", 0.8448, 0.0669, 0.7599], ["Hf", 0.9516, 0.1881, 0.7993], ["O", 0.7722, 0.7769, 0.5778], ["O", 0.0513, 0.5183, 0.8961], ["Hf", 0.4754, 0.2324, 0.6942], ["O", 0.1725, 0.0357, 0.542], ["O", 0.8649, 0.8708, 0.9862], ["O", 0.759, 0.935, 0.8593], ["O", 0.8029, 0.9133, 0.6989], ["Hf", 0.4532, 0.5067, 0.8396], ["O", 0.6285, 0.9762, 0.5407], ["Hf", 0.4882, 0.7434, 0.488], ["O", 0.3036, 0.3884, 0.8127], ["Si", 0.096, 0.6273, 0.7683], ["O", 0.5752, 0.0854, 0.664], ["O", 0.2112, 0.0452, 0.8578], ["O", 0.2125, 0.4686, 0.6292], ["O", 0.0742, 0.0319, 0.7835], ["O", 0.8187, 0.0853, 0.6414], ["O", 0.2975, 0.9447, 0.7772], ["Hf", 0.7717, 0.8869, 0.5272], ["O", 0.6716, 0.2267, 0.8858], ["Hf", 0.4708, 0.0215, 0.7757], ["O", 0.3698, 0.3754, 0.4491], ["O", 0.1889, 0.5275, 0.744], ["Hf", 0.8207, 0.6492, 0.7102], ["O", 0.4287, 0.6029, 0.7862], ["O", 0.4316, 0.3033, 0.8766], ["O", 0.4144, 0.5789, 0.6878], ["Hf", 0.8653, 0.3495, 0.5172], ["O", 0.7371, 0.0453, 0.952], ["O", 0.45, 0.8263, 0.7195], ["Si", 0.1121, 0.1295, 0.5073], ["O", 0.5561, 0.5362, 0.6096], ["O", 0.6009, 0.1571, 0.7441], ["Hf", 0.6581, 0.3762, 0.5894], ["Hf", 0.3194, 0.2013, 0.84], ["O", 0.3707, 0.8746, 0.9812], ["O", 0.0172, 0.216, 0.954], ["Hf", 0.5696, 0.0605, 0.5921], ["Hf", 0.2016, 0.0499, 0.7302], ["O", 0.1954, 0.7379, 0.7796], ["O", 0.9223, 0.4945, 0.6965], ["O", 0.114, 0.2158, 0.7167], ["O", 0.6198, 0.1108, 0.4447], ["O", 0.867, 0.8891, 0.4553], ["O", 0.8243, 0.3075, 0.7927], ["O", 0.9647, 0.4562, 0.4793], ["O", 0.4365, 0.7627, 0.6323], ["O", 0.4814, 0.9174, 0.4661], ["O", 0.6819, 0.6655, 0.6666], ["O", 0.8704, 0.9976, 0.5656], ["Hf", 0.1641, 0.8997, 0.8213], ["Hf", 0.0993, 0.1206, 0.9094], ["O", 0.5704, 0.6635, 0.8532], ["O", 0.2242, 0.5767, 0.9677], ["O", 0.5407, 0.3324, 0.6476], ["O", 0.0857, 0.3138, 0.7963], ["O", 0.755, 0.4279, 0.6428], ["O", 0.216, 0.6979, 0.688], ["Si", 0.8632, 0.3766, 0.6733], ["Hf", 0.2094, 0.9783, 0.6006], ["O", 0.9605, 0.987, 0.9094], ["O", 0.3078, 0.7405, 0.476], ["O", 0.574, 0.4613, 0.899]]}, "definitions": "The barrier for holes is the channel's valence edge less the insulator's, and that for electrons is the insulator's conduction edge less the channel's. By our own rule, the glass's valence edge passes over one filled level for every 20 anions, which in oxides usually puts it 0.2 to 0.7 eV under the highest, and with nitrogen can put it further. Its conduction edge passes over up to as many empty levels that are spread over fewer than ten atoms.", "run_times": ["r²SCAN and HSE06 on the channel's crystal in our DFT code (8 atoms): 26 s on 16 vCPUs (Intel Xeon).", "melt, quench and vibrations of the glass with PET-MAD, 6 runs (99 atoms): 1,576 to 2,757 s each on 4 vCPUs (AMD EPYC).", "r²SCAN relaxation of the glass in our DFT code, 6 runs (99 atoms): 158 to 299 s each on 16 vCPUs (AMD EPYC, Intel Xeon).", "levels of the glass in our DFT code, once with HSE06 and twice with dielectric-dependent PBE0, 6 runs (99 atoms): 419 to 753 s each on 16 vCPUs (AMD EPYC, Intel Xeon).", "melt and quench of the insulator on the channel with PET-MAD, 10 runs (218 atoms): 436 to 1,356 s each on 16 vCPUs (AMD EPYC, Intel Xeon).", "r²SCAN relaxation of the stack in our DFT code, 10 runs (218 atoms): 200 to 692 s each on 16 vCPUs (AMD EPYC, Intel Xeon)."]}